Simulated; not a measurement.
{"formula": "CeRh3", "space_group": "Pm-3m", "property": "relaxed structure and ground state", "method": {"name": "MS2", "program": "VASP 6.6.1", "in_general": "The crystal is relaxed with density functional theory in VASP, a plane-wave PAW code, using MS2, a meta-GGA functional, with spin. DFT starts from a learned potential's guess (PET-MAD or PET-OMat) where that lies near the starting structure, and from the starting structure too where the guess goes far. A few collinear magnetic orders are tried wherever a moment survives, and the relaxation keeps the starting symmetry unless such an order lowers it. All this is at 0 K, for perfectly ordered crystals, without zero-point energy, spin–orbit coupling, a Hubbard U or long-range dispersion forces. VASP gives the energies, forces and stresses, and our own optimiser moves the atoms and the cell, with the stress corrected for the finite cutoff. In our tests, runs on one structure settled in states up to 0.17 eV per atom apart, and volumes were up to 8% too small."}, "notes": ["Ce's 4f electrons are in the valence. Functionals often place such levels poorly, and we haven't tested MS2 on them."], "structure": {"cell": {"a": 4.002}, "sites": [["Ce", "1a", 0, 0, 0], ["Rh", "3c", 0, 0.5, 0.5]], "relaxed_in": "MS2", "starting_structure": "a measured one from the Crystallography Open Database", "before_relaxation": {"space_group": "Pm-3m", "cell": {"a": 4.023}, "sites": [["Ce", "1a", 0, 0, 0], ["Rh", "3c", 0, 0.5, 0.5]]}}, "values": {"volume_Å3_per_atom": 16.03, "density_g_per_cm3": 11.63, "formation_energy_eV_per_atom": -0.599, "band_gap_eV": 0.0, "magnetic_order": "none"}, "measured": ["Measured at an unlisted temperature: a = 4.023 Å (Harris et al., Journal of the Less-Common Metals 29, 299, 1972; COD 1524497). The relaxed volume is 1.6% smaller."], "notes_on_the_results": {"notes": ["Relaxed CeRh₃: space group Pm-3m, 4 atoms in the primitive cell, 16.03 Å³ per atom, 11.63 g/cm³", "Neighbours: Ce has 12 Rh at 2.83 Å [cuboctahedron]. Rh has 4 Ce at 2.83 Å and 8 Rh at 2.83 Å [cuboctahedron].", "Formation energy: −0.599 eV per atom, from fcc Ce (space group Fm-3m) and fcc Rh (space group Fm-3m).", "Magnetism: no moments. No lower state came from starting with parallel spins.", "Band gap (MS2): none, so it is a metal. The density of states at the Fermi level, averaged over about 0.1 eV, is 0.72 per eV per atom."]}, "run_times": {"this_calculation": ["VASP, MS2 single point, 3 runs (4 atoms, light settings): from 56 s (5×5×5 k-mesh, spin-polarised) to 2.1 min (500 k-points, spin-polarised) on 4 vCPUs (AMD EPYC), summing to 4.1 min.", "The learned potential PET-OMat, finite-difference Hessian to precondition DFT's relaxation, 2 runs (4 atoms): 9 to 13 s each on 4 vCPUs (AMD EPYC).", "VASP, MS2 relaxation (4 atoms, 500 k-points, 3 steps): 1.8 min on 4 vCPUs (Intel Xeon).", "VASP, MS2 relaxation (4 atoms, 13×13×13 k-mesh, 3 steps): 2.5 min on 16 vCPUs (AMD EPYC).", "VASP, MS2 single point with band energies (4 atoms, 686 k-points, bands at 100 k-points): 3.5 min on 4 vCPUs (AMD EPYC).", "Together these used 78 vCPU-minutes."]}}